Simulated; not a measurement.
{"subject": "A step of wet etching: the Ta–O bond of TaO(OH)₂–OTaO(OH)₂, attacked in water by water, with 1 further water molecule", "context": "The cluster is a free molecule that stands for one site of Ta₂O₅, with no lattice to hold it. A metal starts with at most four neighbours here, fewer than it has in many solids, and so may react far more easily than its film. Its levels include its uptake of water, which is taken to be fast, so they aren't like for like with a nonmetal's. It can take up only the case's own few waters, which it shares with any second metal, so it may still have too few. The etchant is met in rinses and every aqueous bath. Clusters and etchants are crossed systematically, so this needn't be a workable etch, and one step's rate isn't a film's etch rate.", "cluster_smiles": "[O]=[Ta]([OH])([OH])[O:2][Ta:1](=[O])([OH])[OH]", "etchant_smiles": "[OH2:3]", "numbered_atoms": "1 is the centre, 2 leaves it, and 3 or an atom like it attacks. Protons on N, O, S and halogens are free to move, so the names are of the starting forms.", "total_charge": 0, "method": {"search": "A learned potential (OrbMol-v2), with a correction for the solvent that we fitted to DFT, searched at random for the complexes, intermediates and saddles, with protons passing directly or by way of the other molecules. It kept only paths on which the named etchant breaks the named bond, though a water may bind the centre too, and which leave the cluster's other bonds whole. So an attack by another of the molecules, on another bond or on a capping group may be faster. It also left out structures with a further bridge to a metal, which can be much lower. Most of that search ran on a quicker network that we taught to copy the potential, which then refined the lowest. A second search tried more of the waters on each metal, and other ways of sharing them and their protons, at the minima and saddles of the likelier paths, and a third did so again at those that then seemed to decide the barrier. DFT converged those that seemed clearly lower, and ωB97M-V chose among them. B3LYP-D4 binds each of a metal's ligands about 10 kJ/mol more weakly than ωB97M-V. That, and its liking for H₃O⁺, were then allowed for in choosing those forms, the paths and the side wells. All structures are closed shells, so no path by way of radicals, or of the solid's own electrons and holes, was searched.", "structures_and_vibrations": "B3LYP-D4 in PySCF, in a C-PCM continuum of water with SMD's radii (but at least 2 Å for metals), then converged the lowest candidates, followed each saddle downhill to both its ends by relaxations in short steps, and gave the vibrations, by differences of its forces. Its basis is def2-SVP on H to F, and def2-TZVP on heavier atoms without the main groups' f functions, with diffuse functions on N, chalcogens and halogens. Every structure, vibration and energy here is from DFT or beyond. ", "energies": "Final energies are single points by PySCF, in the def2-TZVPD basis with density fitting, in SMD's continuum of water at 25 °C, with SMD18's radii for Br and I and at least 2 Å for each metal. Elements past Kr have def2's scalar-relativistic core potentials, and there is no other relativity, no spin–orbit coupling and no counterpoise correction. The second continuum is C-PCM, with 1.2 times the van der Waals radii (1.32 Å for H, and at least 2.4 Å for metals) and no surface tensions. The values in a vacuum are on the same structures. There most ions with two or more negative charges don't bind their last electrons, which only the basis holds in. CCSD(T) is a composite estimate of its basis limit in a vacuum, with ωB97M-V's solvation energy added: Hartree–Fock in quadruple zeta, MP2's correlation extrapolated from triple and quadruple zeta (both by PySCF), and Psi4's DLPNO-CCSD(T) less its local MP2 in triple zeta, with its normal cut-offs, but for a tight one on pairs and looser ones on triples. The bases are jun-cc-pV(n+d)Z for H, B to F and Al to Cl, cc-pwCVnZ for the d block, and aug-cc-pwCVnZ less its highest diffuse shell for the heavier p block, with core potentials from Cu on. The d block's outer cores and the heavier p block's d shells are correlated, and other cores are frozen. On 14 small reactions of ours, the local approximation was 0.014 eV (0.6% of their mean size) from canonical CCSD(T) on average, and at most 0.04 eV (3%), and bound every complex a little too weakly.", "charges_and_bond_orders": "Charges, Wiberg's bond orders (both in intrinsic atomic orbitals) and frontier levels are ωB97M-V's in SMD. Atoms are numbered by their lines in that point's own structure, and angles are in degrees.", "free_energies": "A free energy adds to each method's energy the zero-point and thermal terms of a rigid rotor and harmonic oscillator, with Grimme's free-rotor entropy for soft modes, at 1 mol/L. Each state is the lowest arrangement that was found for it, with no symmetry number or entropy of conformers, so values are for one bond. Changes of conformer and of hydrogen bonds, the moves of protons away from an intermediate's centre or within the reactants' and products' complexes, and a metal's uptake of water are all taken to be fast.", "barriers_and_rates": "The barrier is the largest rise in free energy along the path, from the separate reactants, their complex, or any intermediate that is reached before that rise's top. B3LYP-D4, with estimated thermal terms, judges which minima off the path are so reached. But where such a minimum seemed deep enough to raise the barrier, and its way in lay within about 30 kJ/mol of that top, ωB97M-V at 25 °C settles it for all methods. Every method's barrier is along the path that is lowest by ωB97M-V, which needn't be its own lowest. Rates are Eyring's, with no tunnelling or recrossing. The continuum is that of pure water at 25 °C at every temperature, which is a rough stand-in for a hot or concentrated bath, and its own entropy is counted in the energy. Bringing molecules together costs a gas's entropy here, so a barrier from the separate reactants probably grows too fast with temperature, by roughly 15 kJ/mol in 100 K, and these rates give no reliable activation energy."}, "known_errors": "These calculations missed their check against measurements, in every method. On 31 measured rates of molecules in water, ωB97M-V's barriers are 13 kJ/mol (17%) off on average, which is over a hundredfold in rate. It orders 49 of 53 clearly different pairs of molecules' rates rightly, but its differences are about as far off as the measured ones are large. Against 19 etch rates of Si, Ge and their compounds, each taken as one site's barrier, it's 27 kJ/mol (30%) off, and orders only 16 of 21 clear pairs rightly, so it doesn't predict selectivities. Its 22 activation energies are 30 kJ/mol (51%) too low on average. No molecule tested an oxidation, fluoride's attack on Si, or any bond of Si or Ge but Si–O, and nothing tested HfO₂, ZrO₂, a low-k film or any III–V compound but AlN. For metals, ωB97M-V's barriers are 15 kJ/mol (29%) too low on average for eight exchanges on dissolved Al and Ga. Against nine etch rates of metals' oxides they are 44 (54%) too low, and order only 8 of 14 clear pairs rightly. In our own tests, three new searches in place of the one, with an earlier and less thorough way of following them up, moved 102 barriers by 4 kJ/mol (6%) on average, 13 of them by over 10, and by at most 26. Converging and vibrating the structures again in a triple-zeta basis on every atom moved 21 smaller cases' barriers by 1.2 kJ/mol (1.4%) on average, and by at most 4. The forces leave out the grid's response. Adding it, on a finer grid, moved 34 structures' free energies by 0.3 kJ/mol on average (0.4% of a typical barrier), and by at most 3.", "separate_reactants": {"about": "The zero of every level is the cluster alone at 1 mol/L, and the etchant together with its waters at 27.7 mol/L, which is pure water's 55.3 shared among such clusters, each in the continuum. Its metal has taken up no more water there, so the other levels include any that it then binds.", "cluster": {"centre": "Ta6", "centre's_charge": 2.02, "centre's_neighbours": [{"atoms": "Ta6–O5", "group": "O(Ta), which leaves", "length_ang": 1.925, "bond_order": 0.86, "charge": -0.82, "hydrogen_bonds_accepted": 0}, {"atoms": "Ta6–O7", "group": "O", "length_ang": 1.758, "bond_order": 1.72, "charge": -0.82, "hydrogen_bonds_accepted": 0, "angle_from_the_leaving_atom": 108}, {"atoms": "Ta6–O8", "group": "OH", "length_ang": 1.923, "bond_order": 0.92, "charge": -0.82, "hydrogen_bonds_accepted": 0, "angle_from_the_leaving_atom": 110}, {"atoms": "Ta6–O9", "group": "OH", "length_ang": 1.923, "bond_order": 0.91, "charge": -0.82, "hydrogen_bonds_accepted": 0, "angle_from_the_leaving_atom": 110}], "highest_filled_eV": -11.182, "lowest_empty_eV": 0.544}, "etchant_with_its_waters": {"molecules": "2 H₂O", "highest_filled_eV": -11.431}}, "mechanism": "hydrolysis, in which the metal's uptake of water isn't counted as a step of its own", "lowest_path_found": [{"point": "the reactants' complex", "molecules": "Ta₂H₈O₉", "free_energy_at_25_C_kJ_per_mol": {"ωB97M-V": -40.3, "PBE0-D3(BJ)": -29.2, "r²SCAN-D4": -43.6, "LC-ωPBE-D3(BJ)": -39.2, "ωB97M-V in C-PCM": -67.0}, "energy_without_thermal_terms_by_ωB97M-V_kJ_per_mol": -89.9, "centre": "Ta6", "centre's_charge": 1.99, "centre's_neighbours": [{"atoms": "Ta6–O5", "group": "O(Ta), which leaves", "length_ang": 2.026, "bond_order": 0.65, "charge": -0.83, "hydrogen_bonds_accepted": 0}, {"atoms": "Ta6–O7", "group": "OH", "length_ang": 1.964, "bond_order": 0.83, "charge": -0.84, "hydrogen_bonds_accepted": 0, "angle_from_the_leaving_atom": 84}, {"atoms": "Ta6–O8", "group": "OH", "length_ang": 1.937, "bond_order": 0.9, "charge": -0.81, "hydrogen_bonds_accepted": 0, "angle_from_the_leaving_atom": 163}, {"atoms": "Ta6–O9", "group": "OH", "length_ang": 1.929, "bond_order": 0.93, "charge": -0.79, "hydrogen_bonds_accepted": 0, "angle_from_the_leaving_atom": 100}, {"atoms": "Ta6–O10", "group": "OH₂", "length_ang": 2.298, "bond_order": 0.29, "charge": -0.72, "hydrogen_bonds_accepted": 0, "angle_from_the_leaving_atom": 83}, {"atoms": "Ta6–O11", "group": "OH", "length_ang": 1.964, "bond_order": 0.84, "charge": -0.84, "hydrogen_bonds_accepted": 0, "angle_from_the_leaving_atom": 85}]}, {"point": "saddle 1", "what": "Between the two ends of its descents, Ta6–O5 breaks.", "unstable_mode_per_cm": "88i", "that_mode_mostly_changes": ["O5–Ta6"], "free_energy_at_25_C_kJ_per_mol": {"ωB97M-V": 10.8, "PBE0-D3(BJ)": 15.0, "r²SCAN-D4": 4.1, "LC-ωPBE-D3(BJ)": 12.7, "ωB97M-V in C-PCM": -3.6}, "energy_without_thermal_terms_by_ωB97M-V_kJ_per_mol": -40.5, "note": "By ωB97M-V, with the thermal terms, it lies under a neighbouring minimum, and so is no barrier from that side.", "centre": "Ta6", "centre's_charge": 2.02, "centre's_neighbours": [{"atoms": "Ta6–O5", "group": "OH(Ta), which leaves", "length_ang": 3.193, "bond_order": 0.05, "charge": -0.86, "hydrogen_bonds_accepted": 0}, {"atoms": "Ta6–O7", "group": "OH", "length_ang": 1.906, "bond_order": 0.96, "charge": -0.82, "hydrogen_bonds_accepted": 0, "angle_from_the_leaving_atom": 76}, {"atoms": "Ta6–O8", "group": "OH", "length_ang": 1.929, "bond_order": 0.89, "charge": -0.83, "hydrogen_bonds_accepted": 0, "angle_from_the_leaving_atom": 70}, {"atoms": "Ta6–O9", "group": "OH", "length_ang": 1.919, "bond_order": 0.95, "charge": -0.8, "hydrogen_bonds_accepted": 0, "angle_from_the_leaving_atom": 176}, {"atoms": "Ta6–O10", "group": "O", "length_ang": 1.777, "bond_order": 1.57, "charge": -0.8, "hydrogen_bonds_accepted": 1, "angle_from_the_leaving_atom": 73}]}, {"point": "the products' complex", "molecules": "TaH₅O₅ + TaH₃O₄", "free_energy_at_25_C_kJ_per_mol": {"ωB97M-V": 17.8, "PBE0-D3(BJ)": 17.4, "r²SCAN-D4": 10.7, "LC-ωPBE-D3(BJ)": 18.8, "ωB97M-V in C-PCM": 24.3}, "energy_without_thermal_terms_by_ωB97M-V_kJ_per_mol": -39.3, "centre": "Ta6", "centre's_charge": 2.03, "centre's_neighbours": [{"atoms": "Ta6–O5", "group": "OH(Ta), which leaves", "length_ang": 3.769, "bond_order": 0, "charge": -0.83, "hydrogen_bonds_accepted": 1}, {"atoms": "Ta6–O7", "group": "OH", "length_ang": 1.924, "bond_order": 0.94, "charge": -0.8, "hydrogen_bonds_accepted": 0}, {"atoms": "Ta6–O8", "group": "OH", "length_ang": 1.911, "bond_order": 0.95, "charge": -0.83, "hydrogen_bonds_accepted": 0}, {"atoms": "Ta6–O9", "group": "OH", "length_ang": 1.913, "bond_order": 0.94, "charge": -0.83, "hydrogen_bonds_accepted": 0}, {"atoms": "Ta6–O10", "group": "O", "length_ang": 1.78, "bond_order": 1.56, "charge": -0.82, "hydrogen_bonds_accepted": 1}]}], "barrier": {"at_25_C_kJ_per_mol": {"ωB97M-V": 58.1, "PBE0-D3(BJ)": 46.6, "r²SCAN-D4": 54.3, "LC-ωPBE-D3(BJ)": 58.0, "ωB97M-V in C-PCM": 91.3}, "range_over_the_methods_kJ_per_mol": 44.7, "that_range_as_percent_of_ωB97M-V's_barrier": 77, "by_ωB97M-V_it_runs": "from the reactants' complex to the products' complex", "its_parts_by_ωB97M-V_kJ_per_mol": {"energy_in_a_vacuum": 66.9, "the_continuum": -16.2, "zero_point_energy": 4.4, "thermal_enthalpy": -3.2, "minus_T_times_entropy": 6.3}, "the_same_rise_by_the_structures'_B3LYP-D4_kJ_per_mol": 43.4}, "rates": [{"celsius": 25, "barrier_by_ωB97M-V_kJ_per_mol": 58.1, "log10_of_the_rate_per_second_in_pure_water": {"ωB97M-V": 2.6, "PBE0-D3(BJ)": 4.6, "r²SCAN-D4": 3.3, "LC-ωPBE-D3(BJ)": 2.6, "ωB97M-V in C-PCM": -3.2}}, {"celsius": 80, "barrier_by_ωB97M-V_kJ_per_mol": 59.5, "log10_of_the_rate_per_second_in_pure_water": {"ωB97M-V": 4.1, "PBE0-D3(BJ)": 5.8, "r²SCAN-D4": 4.6, "LC-ωPBE-D3(BJ)": 4.1, "ωB97M-V in C-PCM": -0.8}}, {"celsius": 160, "barrier_by_ωB97M-V_kJ_per_mol": 61.8, "log10_of_the_rate_per_second_in_pure_water": {"ωB97M-V": 5.5, "PBE0-D3(BJ)": 6.9, "r²SCAN-D4": 6.0, "LC-ωPBE-D3(BJ)": 5.5, "ωB97M-V in C-PCM": 1.5}}], "net_reaction": {"about": "That bond's reaction with the neutral reagent, between separate molecules in the continuum with no explicit water, each at 1 mol/L but for water, which is pure. Against eight measured equilibria, ωB97M-V's net reactions are 28 kJ/mol (109%) too favourable for the four in which HF replaces a borate's OH, and 6 (47%) off on average for the rest.", "smiles": "O + [O]=[Ta]([OH])([OH])[O][Ta](=[O])([OH])[OH] >> [O]=[Ta]([OH])([OH])[OH] + [O]=[Ta]([OH])([OH])[OH]", "free_energy_at_25_C_kJ_per_mol": {"ωB97M-V": 5.1, "PBE0-D3(BJ)": 6.6, "r²SCAN-D4": 5.2, "LC-ωPBE-D3(BJ)": 6.6, "CCSD(T)": 13.6, "ωB97M-V in C-PCM": 5.5}, "energy_without_thermal_terms_by_ωB97M-V_kJ_per_mol": 28.0}, "starts_in_the_search": 11581, "doubts": ["Some of these results are doubtful; see the notes after them."], "series": ["MO(OH)₂–OMO(OH)₂, in which what changes is the element M", "TaO(OH)₂–OTaO(OH)₂ with each etchant"], "structures_ang": {"the separate cluster": ["O -0.142 1.440 -2.378", "Ta -0.532 1.682 -0.681", "O -2.404 2.093 -0.513", "O 0.510 3.146 0.005", "O -0.118 0.062 0.274", "Ta 0.558 -1.716 0.570", "O 1.246 -2.305 -0.937", "O -0.866 -2.887 1.118", "O 1.922 -1.690 1.924", "H -3.028 2.115 -1.255", "H 1.171 3.635 -0.509", "H -1.169 -3.655 0.610", "H 2.852 -1.922 1.772"], "the reactants' complex": ["O 2.389 -0.877 -0.037", "Ta 1.425 -0.876 1.457", "O 2.233 0.256 2.797", "O 1.200 -2.674 2.127", "O -0.233 -0.166 0.933", "Ta -1.306 0.624 -0.593", "O -0.347 2.281 -0.156", "O -1.859 1.251 -2.341", "O -2.936 1.073 0.337", "O 0.588 0.136 -1.799", "O -1.852 -1.232 -0.935", "H 3.036 0.784 2.664", "H 1.521 -3.473 1.682", "H -1.359 1.303 -3.168", "H -3.060 1.947 0.737", "H 0.444 -0.469 -2.544", "H 1.334 -0.252 -1.265", "H -1.526 -2.000 -0.445", "H 0.309 2.363 0.550"], "saddle 1": ["O -1.805 1.281 -0.433", "Ta -1.682 -0.457 -0.785", "O -2.371 -0.758 -2.589", "O -3.225 -1.114 0.200", "O -0.363 -1.254 0.452", "Ta 1.791 0.957 1.269", "O 0.116 1.861 1.377", "O 1.897 -0.539 2.481", "O 3.111 2.216 1.863", "O 2.138 0.479 -0.407", "O 0.224 -0.452 -1.905", "H -2.073 -1.474 -3.170", "H -3.454 -2.057 0.212", "H 1.871 -1.465 2.192", "H 3.851 2.525 1.316", "H -0.622 1.728 0.721", "H 1.015 -0.097 -1.386", "H -0.647 -1.344 1.374", "H 0.226 -0.034 -2.781"], "the products' complex": ["O -1.096 2.732 1.937", "Ta -0.994 1.377 0.824", "O 1.202 1.119 1.231", "O -1.031 -0.373 1.778", "O -0.234 1.869 -0.939", "Ta 0.971 -1.691 -1.220", "O 1.711 -3.151 -2.231", "O -0.328 -2.317 0.033", "O 0.127 -0.411 -2.364", "O 2.196 -0.797 -0.287", "O -2.802 1.213 0.151", "H -0.015 0.494 -1.972", "H -1.808 -0.568 2.324", "H -0.622 -1.695 0.754", "H 1.425 0.926 2.156", "H 2.651 -3.390 -2.255", "H 1.645 0.406 0.675", "H 0.535 2.457 -0.996", "H -3.532 1.799 0.401"]}, "notes_on_the_results": {"doubts": ["The highest point of the climb is the products' complex, and no saddle, so the barrier is only a rough one."]}, "run_times": ["search by a learned potential (OrbMol-v2) plus a model of solvation, 5 runs (6 to 19 atoms): 49 to 952 s each on 16 vCPUs (AMD EPYC, Intel Xeon).", "convergence of saddles, with the descents to their ends, by B3LYP-D4 in C-PCM water, in PySCF (19 atoms): 715 s on 8 vCPUs (AMD EPYC).", "relaxation of the lowest candidates by B3LYP-D4 in C-PCM water, in PySCF, 4 runs (13 to 19 atoms): 302 to 722 s each on 8 vCPUs (AMD EPYC).", "vibrations by B3LYP-D4 in C-PCM water, in PySCF, 5 runs (13 to 19 atoms): 232 to 718 s each on 16 vCPUs (AMD EPYC, Intel Xeon).", "def2-TZVPD single points in PySCF, in four functionals in SMD water, and in ωB97M-V also in C-PCM and a vacuum, 8 runs (3 to 19 atoms): 18 to 1,269 s each on 4 vCPUs (AMD EPYC).", "search by a learned potential (OrbMol-v2) plus a model of solvation, 3 runs (3 to 8 atoms): 10 to 170 s each on 4 vCPUs (AMD EPYC).", "relaxation of the lowest candidates by B3LYP-D4 in C-PCM water, in PySCF, 3 runs (3 to 8 atoms): 16 to 63 s each on 4 vCPUs (AMD EPYC).", "vibrations by B3LYP-D4 in C-PCM water, in PySCF, 3 runs (3 to 8 atoms): 7 to 147 s each on 4 vCPUs (AMD EPYC)."]}